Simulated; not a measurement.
{"material": "amorphous Mg₀.₆Hf₀.₄O₁.₄ on InP", "family": "amorphous oxides melted in DFT on cubic channels", "design": {"channel": "InP", "host": "Mg", "guest": "Hf", "share": 0.4, "nitrogen": 0}, "what": "one periodic stack of amorphous Mg₀.₆Hf₀.₄O₁.₄ and InP(001), with two interfaces", "formula": "Hf26In48Mg39O103P40", "method": "A stack is periodic, with two abrupt interfaces on InP(001), and has no native oxide, interlayer, hydrogen or fixed charge. Both of the channel's faces end in In. The insulator has just enough extra anions to take the electrons of the faces' cut bonds. The insulator was first melted and quenched between the faces by the learned potential PET-MAD. It was melted again by Langevin dynamics in r²SCAN (420 eV, Γ point, steps of 3 fs, every mass set to 25 u), for 3.6 ps at 4500 K, and cooled over 8.1 ps. The channel was held as the potential had left it, and its outer three planes were freed below 1100 K. Then r²SCAN relaxed it for up to about eight steps at one k-point, with the channel's inner planes held, and lined up the two sides by the potentials at their atoms. The insulator's edges are medians over 6 cells of the glass alone, which PET-MAD quenched and r²SCAN relaxed. They are from PBE0 with 1/ε∞ of exact exchange, in one snapshot of PET-MAD's zero-point and 300 K vibrations. The channel's edges are HSE06's at r²SCAN's lattice, with the valence edge raised as spin–orbit coupling raises r²SCAN's. The code is our DFT code, but for the channel's lattice and spin–orbit shift and the glass's ε∞, which are VASP's.", "check_against_measurements": {"summary": "This method failed its check, on eight pairs whose measured values were already known, all by internal photoemission in one group. The insulator's conduction edge over the channel's valence edge was 0.46 eV off about its mean miss (root mean square), where 0.35 was asked. The same stacks gave about 0.6 without the DFT melt, and one value for every pair would give 0.22. The edge lay 0.4 eV too low on silicon, on average, with ZrO₂'s 0.9 eV too low, and 0.4 eV too high on Ge and GaAs. Barriers for holes weren't scored. The channel's gap, which the barrier for electrons subtracts, is unchecked, as are the density, the permittivity and the bonds.", "properties": {}}, "caveats": ["The channel's faces keep much of the shape that the potential gave them. In trials, about three quarters of silicon's bonds to the insulator outlasted the DFT melt, and a third of Ge's and GaAs's. A silica-rich glass may melt only in part, as half or more of a silica layer's bonds outlasted it too.", "A stack has a gap if r²SCAN gives it over 0.3 eV at its one k-point. The others are averaged in, and the mean is unsound if they are the majority.", "By our own rule, a cell is partly crystallised if its cations' strongest Bragg peak is over half a perfect crystal's. Glassy ones have 0.15 to 0.4 of it, and some lie between.", "The hybrid's gaps of these glasses can miss those of real films by about 2 eV either way. Silica's is 9.9 eV against a measured 8.9 (Afanas'ev and Stesmans, 2000)."], "this_stack": {"electron_barrier_ev": 2.475, "hole_barrier_ev": 2.407, "r2scan_gap_at_one_k_point_ev": 1.74}, "mean_of_all_stacks": {"electron_barrier_ev": 2.491, "hole_barrier_ev": 2.392, "percent_with_a_gap": 75.0}, "partly_crystallised": false, "strongest_bragg_peak_of_the_cations": 0.228, "mean_atom_of_the_channel_faces": {"bonds_to_insulator_anions": 2.312, "bonds_to_insulator_cations": 0.438, "bonds_along_the_face": 0.0, "share_with_under_four_bonds": 0.0}, "largest_force_left_ev_angstrom": 0.07, "without_the_dft_melt": {"electron_barrier_ev": 2.362, "hole_barrier_ev": 2.519}, "share_of_face_bonds_that_outlasted_the_dft_melt": 0.26, "share_of_insulator_bonds_that_outlasted_it": 0.14, "oxygen_oxygen_bonds": 0, "structure_from_learned_potential": {"lattice_angstrom": [[11.81, 0.0, 0.0], [0.0, 11.81, 0.0], [0.0, 0.0, 32.58]], "sites_fractional": [["In", 0.0274, 0.0136, 0.4554], ["In", 0.2481, 0.233, 0.4348], ["In", 0.0025, 0.5216, 0.4501], ["In", 0.2382, 0.6947, 0.4593], ["In", 0.5162, 0.0129, 0.4523], ["In", 0.7426, 0.2261, 0.4569], ["In", 0.5321, 0.5237, 0.4642], ["In", 0.7482, 0.7313, 0.4592], ["P", 0.1243, 0.3854, 0.4064], ["P", 0.3872, 0.111, 0.4001], ["P", 0.1378, 0.8654, 0.4141], ["P", 0.3892, 0.6172, 0.4113], ["P", 0.6366, 0.3814, 0.4138], ["P", 0.882, 0.1207, 0.41], ["P", 0.6362, 0.8729, 0.4123], ["P", 0.8716, 0.6333, 0.4052], ["In", 0.9982, 0.2522, 0.3627], ["In", 0.2453, 0.9903, 0.3618], ["In", 0.0048, 0.7578, 0.3636], ["In", 0.2571, 0.5048, 0.3619], ["In", 0.5101, 0.2594, 0.3637], ["In", 0.7527, 0.9992, 0.3633], ["In", 0.5035, 0.754, 0.3647], ["In", 0.7503, 0.4999, 0.3627], ["P", 0.125, 0.125, 0.3172], ["P", 0.375, 0.375, 0.3172], ["P", 0.125, 0.625, 0.3172], ["P", 0.375, 0.875, 0.3172], ["P", 0.625, 0.125, 0.3172], ["P", 0.875, 0.375, 0.3172], ["P", 0.625, 0.625, 0.3172], ["P", 0.875, 0.875, 0.3172], ["In", 0.0, 0.0, 0.2719], ["In", 0.25, 0.25, 0.2719], ["In", 0.0, 0.5, 0.2719], ["In", 0.25, 0.75, 0.2719], ["In", 0.5, 0.0, 0.2719], ["In", 0.75, 0.25, 0.2719], ["In", 0.5, 0.5, 0.2719], ["In", 0.75, 0.75, 0.2719], ["P", 0.125, 0.375, 0.2266], ["P", 0.375, 0.125, 0.2266], ["P", 0.125, 0.875, 0.2266], ["P", 0.375, 0.625, 0.2266], ["P", 0.625, 0.375, 0.2266], ["P", 0.875, 0.125, 0.2266], ["P", 0.625, 0.875, 0.2266], ["P", 0.875, 0.625, 0.2266], ["In", 0.0, 0.25, 0.1812], ["In", 0.25, 0.0, 0.1812], ["In", 0.0, 0.75, 0.1812], ["In", 0.25, 0.5, 0.1812], ["In", 0.5, 0.25, 0.1812], ["In", 0.75, 0.0, 0.1812], ["In", 0.5, 0.75, 0.1812], ["In", 0.75, 0.5, 0.1812], ["P", 0.125, 0.125, 0.1359], ["P", 0.375, 0.375, 0.1359], ["P", 0.125, 0.625, 0.1359], ["P", 0.375, 0.875, 0.1359], ["P", 0.625, 0.125, 0.1359], ["P", 0.875, 0.375, 0.1359], ["P", 0.625, 0.625, 0.1359], ["P", 0.875, 0.875, 0.1359], ["In", 0.0047, 0.9946, 0.0915], ["In", 0.2489, 0.2496, 0.0914], ["In", 0.0006, 0.4972, 0.0876], ["In", 0.2499, 0.7504, 0.089], ["In", 0.5042, 0.9924, 0.0919], ["In", 0.7451, 0.2604, 0.0885], ["In", 0.5037, 0.497, 0.0887], ["In", 0.7533, 0.7491, 0.0891], ["P", 0.108, 0.3476, 0.0444], ["P", 0.3934, 0.1339, 0.0495], ["P", 0.149, 0.8975, 0.0434], ["P", 0.3644, 0.6096, 0.0417], ["P", 0.6333, 0.3908, 0.0368], ["P", 0.8667, 0.1164, 0.0499], ["P", 0.6186, 0.8645, 0.0436], ["P", 0.8816, 0.6346, 0.038], ["In", 0.0018, 0.1717, 0.993], ["In", 0.2952, 0.0433, 0.9903], ["In", 0.0115, 0.7873, 0.0028], ["In", 0.2515, 0.4532, 0.003], ["In", 0.4997, 0.254, 0.9946], ["In", 0.7205, 0.0287, 0.0033], ["In", 0.5167, 0.7065, 0.9998], ["In", 0.7524, 0.5279, 0.9837], ["O", 0.669, 0.8187, 0.8065], ["O", 0.6146, 0.8356, 0.5906], ["O", 0.5907, 0.7023, 0.8671], ["O", 0.1472, 0.9124, 0.6292], ["O", 0.6721, 0.0266, 0.7481], ["Mg", 0.2754, 0.3286, 0.6303], ["Hf", 0.7413, 0.2422, 0.9216], ["O", 0.9031, 0.2858, 0.9583], ["O", 0.3005, 0.5975, 0.5101], ["Mg", 0.9356, 0.3201, 0.5289], ["Mg", 0.1942, 0.7784, 0.6658], ["Hf", 0.8457, 0.0496, 0.5444], ["O", 0.6066, 0.1903, 0.8871], ["O", 0.3593, 0.8263, 0.8638], ["O", 0.641, 0.567, 0.7561], ["O", 0.4429, 0.1025, 0.727], ["O", 0.0717, 0.2701, 0.7291], ["Hf", 0.6669, 0.1918, 0.7741], ["Mg", 0.194, 0.1977, 0.8402], ["O", 0.1037, 0.3586, 0.6335], ["Hf", 0.2188, 0.5414, 0.8998], ["Hf", 0.8157, 0.5103, 0.7733], ["O", 0.8349, 0.722, 0.515], ["Hf", 0.7666, 0.742, 0.8495], ["O", 0.3148, 0.7621, 0.6181], ["O", 0.7787, 0.7565, 0.9096], ["O", 0.3334, 0.2576, 0.4894], ["O", 0.7732, 0.5713, 0.8318], ["Hf", 0.7822, 0.4475, 0.6159], ["Mg", 0.4693, 0.0898, 0.9001], ["O", 0.7693, 0.7518, 0.6583], ["Mg", 0.1609, 0.6442, 0.5434], ["O", 0.7146, 0.3612, 0.7791], ["Hf", 0.735, 0.9118, 0.6334], ["O", 0.4498, 0.5568, 0.5869], ["Mg", 0.1122, 0.0063, 0.9306], ["Mg", 0.9929, 0.9562, 0.6236], ["O", 0.5961, 0.9277, 0.6671], ["O", 0.282, 0.2867, 0.699], ["O", 0.156, 0.4219, 0.9458], ["O", 0.8183, 0.914, 0.8551], ["Hf", 0.3589, 0.4755, 0.5484], ["O", 0.6402, 0.4115, 0.8975], ["O", 0.6374, 0.374, 0.603], ["Mg", 0.9807, 0.6001, 0.7025], ["O", 0.3301, 0.1699, 0.8759], ["O", 0.2134, 0.5326, 0.5848], ["O", 0.3869, 0.6051, 0.9064], ["O", 0.0985, 0.2554, 0.8915], ["O", 0.5889, 0.1609, 0.4758], ["O", 0.3959, 0.6789, 0.7835], ["O", 0.3926, 0.8617, 0.6928], ["O", 0.0792, 0.2646, 0.5493], ["O", 0.1555, 0.8126, 0.5433], ["Mg", 0.7767, 0.9578, 0.7925], ["O", 0.524, 0.6678, 0.6609], ["O", 0.0418, 0.5262, 0.8871], ["O", 0.9303, 0.5304, 0.6473], ["Mg", 0.5322, 0.3153, 0.8565], ["O", 0.7305, 0.9351, 0.9516], ["O", 0.4956, 0.4757, 0.8344], ["O", 0.2805, 0.6365, 0.6925], ["Hf", 0.2856, 0.4666, 0.7127], ["Mg", 0.4057, 0.7138, 0.7226], ["O", 0.606, 0.6017, 0.9556], ["O", 0.419, 0.9536, 0.5992], ["O", 0.9071, 0.4493, 0.4939], ["Hf", 0.4725, 0.8223, 0.64], ["O", 0.1422, 0.1362, 0.4753], ["O", 0.0237, 0.738, 0.6679], ["O", 0.5655, 0.9596, 0.883], ["O", 0.2448, 0.4533, 0.7725], ["O", 0.8672, 0.3195, 0.8795], ["O", 0.7735, 0.6074, 0.5877], ["Hf", 0.4592, 0.2532, 0.7007], ["O", 0.8308, 0.3081, 0.6532], ["Mg", 0.9819, 0.7978, 0.5309], ["Hf", 0.1605, 0.1592, 0.6938], ["O", 0.0032, 0.644, 0.5722], ["O", 0.6291, 0.2478, 0.7131], ["Mg", 0.9368, 0.6567, 0.9112], ["Hf", 0.9918, 0.3534, 0.6819], ["O", 0.4667, 0.2157, 0.642], ["O", 0.4048, 0.1476, 0.9513], ["O", 0.9777, 0.7901, 0.9424], ["O", 0.4875, 0.4185, 0.5118], ["O", 0.3664, 0.3569, 0.9689], ["O", 0.2026, 0.68, 0.9354], ["Mg", 0.787, 0.4627, 0.8759], ["Mg", 0.9521, 0.9415, 0.7164], ["O", 0.4757, 0.8061, 0.9498], ["O", 0.2529, 0.0597, 0.56], ["O", 0.082, 0.6499, 0.4854], ["Mg", 0.274, 0.7678, 0.8179], ["Hf", 0.9973, 0.3763, 0.9177], ["O", 0.8773, 0.4155, 0.7241], ["O", 0.7065, 0.9679, 0.5293], ["Mg", 0.5559, 0.4333, 0.777], ["Hf", 0.5294, 0.9463, 0.7305], ["O", 0.1085, 0.0108, 0.7194], ["Mg", 0.3393, 0.5322, 0.8125], ["Mg", 0.5682, 0.6939, 0.7864], ["Mg", 0.8804, 0.5644, 0.5376], ["O", 0.2553, 0.9294, 0.9434], ["O", 0.8832, 0.8542, 0.5943], ["O", 0.6815, 0.5024, 0.6697], ["Hf", 0.6762, 0.6556, 0.7008], ["O", 0.833, 0.1942, 0.5136], ["Hf", 0.3285, 0.7871, 0.9207], ["Mg", 0.046, 0.6005, 0.8327], ["Mg", 0.3711, 0.1261, 0.6028], ["O", 0.9718, 0.0068, 0.9658], ["O", 0.1662, 0.1509, 0.9624], ["O", 0.5118, 0.1456, 0.5613], ["O", 0.8698, 0.9812, 0.6664], ["Hf", 0.8784, 0.9225, 0.92], ["O", 0.9505, 0.0926, 0.5922], ["O", 0.3705, 0.4498, 0.6545], ["O", 0.8348, 0.6395, 0.7308], ["Mg", 0.0743, 0.2052, 0.6067], ["Mg", 0.4883, 0.2508, 0.5126], ["Hf", 0.2186, 0.1977, 0.529], ["Mg", 0.7333, 0.3654, 0.7009], ["O", 0.9795, 0.5071, 0.7913], ["Mg", 0.4064, 0.1033, 0.7879], ["Mg", 0.6868, 0.7134, 0.5504], ["O", 0.2132, 0.6171, 0.8417], ["Hf", 0.2479, 0.8975, 0.5826], ["O", 0.5219, 0.2267, 0.8018], ["O", 0.4646, 0.9396, 0.5066], ["O", 0.6244, 0.649, 0.4944], ["O", 0.4615, 0.9443, 0.7871], ["O", 0.1008, 0.4814, 0.7069], ["O", 0.0147, 0.9843, 0.8839], ["Mg", 0.9513, 0.1483, 0.8664], ["Mg", 0.8554, 0.142, 0.642], ["O", 0.8582, 0.5123, 0.931], ["Mg", 0.5083, 0.8689, 0.8389], ["O", 0.248, 0.121, 0.7882], ["Mg", 0.6224, 0.837, 0.9216], ["Mg", 0.9902, 0.8784, 0.8365], ["Mg", 0.0862, 0.4092, 0.7635], ["O", 0.6618, 0.1826, 0.9729], ["Mg", 0.6024, 0.2132, 0.6066], ["Hf", 0.1116, 0.0222, 0.7828], ["O", 0.9046, 0.4193, 0.5749], ["Hf", 0.2714, 0.2675, 0.9237], ["O", 0.011, 0.1775, 0.664], ["O", 0.3158, 0.3075, 0.5693], ["O", 0.8202, 0.1043, 0.9042], ["O", 0.2245, 0.16, 0.6352], ["Mg", 0.055, 0.4835, 0.5993], ["Hf", 0.5525, 0.9802, 0.5539], ["Hf", 0.9088, 0.6959, 0.6224], ["O", 0.4486, 0.41, 0.7317], ["O", 0.2977, 0.3958, 0.8824], ["O", 0.9537, 0.9584, 0.5104], ["O", 0.9394, 0.9416, 0.7754], ["Hf", 0.5409, 0.5605, 0.8933], ["O", 0.0462, 0.139, 0.8187], ["O", 0.9449, 0.7225, 0.8504], ["Mg", 0.3239, 0.5946, 0.6281], ["O", 0.7572, 0.1146, 0.816], ["Mg", 0.6976, 0.0495, 0.8669], ["Mg", 0.532, 0.4946, 0.6345], ["O", 0.1473, 0.8763, 0.8095], ["O", 0.7211, 0.0756, 0.6066], ["O", 0.5729, 0.7712, 0.7314]]}, "structure_after_r2scan_melt": {"lattice_angstrom": [[11.81, 0.0, 0.0], [0.0, 11.81, 0.0], [0.0, 0.0, 32.58]], "sites_fractional": [["In", 0.0034, 0.9816, 0.4626], ["In", 0.2188, 0.2172, 0.4469], ["In", 0.0162, 0.4991, 0.4584], ["In", 0.2394, 0.714, 0.4608], ["In", 0.5061, 0.0186, 0.4496], ["In", 0.7474, 0.235, 0.4564], ["In", 0.528, 0.508, 0.4636], ["In", 0.7452, 0.7403, 0.4539], ["P", 0.1186, 0.3725, 0.4067], ["P", 0.3655, 0.1206, 0.4027], ["P", 0.1268, 0.8586, 0.4135], ["P", 0.383, 0.6116, 0.4148], ["P", 0.628, 0.3773, 0.4108], ["P", 0.8757, 0.1079, 0.4139], ["P", 0.62, 0.8689, 0.4105], ["P", 0.8797, 0.6186, 0.4095], ["In", 0.9948, 0.2415, 0.3636], ["In", 0.2412, 0.9864, 0.3622], ["In", 0.9982, 0.7496, 0.364], ["In", 0.2499, 0.4996, 0.3641], ["In", 0.4998, 0.2541, 0.3629], ["In", 0.7479, 0.9934, 0.3655], ["In", 0.4963, 0.745, 0.3641], ["In", 0.7518, 0.4966, 0.3637], ["P", 0.125, 0.125, 0.3172], ["P", 0.375, 0.375, 0.3172], ["P", 0.125, 0.625, 0.3172], ["P", 0.375, 0.875, 0.3172], ["P", 0.625, 0.125, 0.3172], ["P", 0.875, 0.375, 0.3172], ["P", 0.625, 0.625, 0.3172], ["P", 0.875, 0.875, 0.3172], ["In", 0.0, 0.0, 0.2719], ["In", 0.25, 0.25, 0.2719], ["In", 0.0, 0.5, 0.2719], ["In", 0.25, 0.75, 0.2719], ["In", 0.5, 0.0, 0.2719], ["In", 0.75, 0.25, 0.2719], ["In", 0.5, 0.5, 0.2719], ["In", 0.75, 0.75, 0.2719], ["P", 0.125, 0.375, 0.2266], ["P", 0.375, 0.125, 0.2266], ["P", 0.125, 0.875, 0.2266], ["P", 0.375, 0.625, 0.2266], ["P", 0.625, 0.375, 0.2266], ["P", 0.875, 0.125, 0.2266], ["P", 0.625, 0.875, 0.2266], ["P", 0.875, 0.625, 0.2266], ["In", 0.0, 0.25, 0.1812], ["In", 0.25, 0.0, 0.1812], ["In", 0.0, 0.75, 0.1812], ["In", 0.25, 0.5, 0.1812], ["In", 0.5, 0.25, 0.1812], ["In", 0.75, 0.0, 0.1812], ["In", 0.5, 0.75, 0.1812], ["In", 0.75, 0.5, 0.1812], ["P", 0.125, 0.125, 0.1359], ["P", 0.375, 0.375, 0.1359], ["P", 0.125, 0.625, 0.1359], ["P", 0.375, 0.875, 0.1359], ["P", 0.625, 0.125, 0.1359], ["P", 0.875, 0.375, 0.1359], ["P", 0.625, 0.625, 0.1359], ["P", 0.875, 0.875, 0.1359], ["In", 0.999, 0.9985, 0.0926], ["In", 0.2461, 0.2531, 0.0891], ["In", 0.9932, 0.4995, 0.0855], ["In", 0.2432, 0.7554, 0.0881], ["In", 0.4953, 0.9997, 0.0898], ["In", 0.7451, 0.2578, 0.0916], ["In", 0.497, 0.5064, 0.0906], ["In", 0.7528, 0.7484, 0.0855], ["P", 0.1079, 0.3569, 0.0415], ["P", 0.3698, 0.1247, 0.0421], ["P", 0.1272, 0.8883, 0.0434], ["P", 0.3617, 0.6189, 0.043], ["P", 0.6244, 0.391, 0.0444], ["P", 0.8579, 0.1144, 0.0525], ["P", 0.6152, 0.8737, 0.0425], ["P", 0.8788, 0.6279, 0.0322], ["In", 0.9897, 0.1924, 0.0004], ["In", 0.2451, 0.0139, 0.99], ["In", 0.0198, 0.7719, 0.9904], ["In", 0.2565, 0.4666, 0.0016], ["In", 0.5004, 0.2602, 0.0047], ["In", 0.7162, 0.0212, 0.9997], ["In", 0.4738, 0.7526, 0.9999], ["In", 0.7026, 0.5265, 0.9862], ["O", 0.7656, 0.4678, 0.7534], ["O", 0.3306, 0.9138, 0.577], ["O", 0.44, 0.7569, 0.9085], ["O", 0.8207, 0.8434, 0.4983], ["O", 0.0115, 0.8467, 0.7092], ["Mg", 0.0826, 0.6323, 0.6207], ["Hf", 0.6098, 0.3468, 0.8865], ["O", 0.7084, 0.1965, 0.8929], ["O", 0.0783, 0.8873, 0.609], ["Mg", 0.1563, 0.3661, 0.7213], ["Mg", 0.3897, 0.9247, 0.6342], ["Hf", 0.5153, 0.2223, 0.6206], ["O", 0.6713, 0.2571, 0.7418], ["O", 0.217, 0.1376, 0.835], ["O", 0.3765, 0.6315, 0.8211], ["O", 0.7805, 0.0023, 0.7062], ["O", 0.1552, 0.7122, 0.7788], ["Hf", 0.9176, 0.9836, 0.8198], ["Mg", 0.148, 0.5454, 0.7727], ["O", 0.899, 0.2565, 0.6939], ["Hf", 0.3726, 0.4463, 0.799], ["Hf", 0.7323, 0.3107, 0.6861], ["O", 0.4496, 0.1682, 0.5594], ["Hf", 0.7282, 0.6108, 0.7164], ["O", 0.5979, 0.8465, 0.5401], ["O", 0.5706, 0.2748, 0.8287], ["O", 0.2782, 0.7801, 0.5167], ["O", 0.024, 0.8573, 0.8205], ["Hf", 0.9891, 0.2703, 0.6391], ["Mg", 0.1737, 0.297, 0.8383], ["O", 0.9849, 0.1968, 0.5803], ["Mg", 0.803, 0.2377, 0.565], ["O", 0.8762, 0.6697, 0.735], ["Hf", 0.8366, 0.5122, 0.6149], ["O", 0.4877, 0.6461, 0.5606], ["Mg", 0.3388, 0.058, 0.8672], ["Mg", 0.5677, 0.4346, 0.5661], ["O", 0.2246, 0.5434, 0.5943], ["O", 0.3068, 0.341, 0.6931], ["O", 0.0057, 0.5274, 0.9008], ["O", 0.3575, 0.8688, 0.9741], ["Hf", 0.1065, 0.5108, 0.5457], ["O", 0.853, 0.6597, 0.839], ["O", 0.3281, 0.2096, 0.6322], ["Mg", 0.844, 0.8475, 0.7236], ["O", 0.1923, 0.7176, 0.8671], ["O", 0.0131, 0.0383, 0.7701], ["O", 0.2128, 0.3921, 0.7827], ["O", 0.934, 0.3124, 0.9551], ["O", 0.6041, 0.1426, 0.4748], ["O", 0.1664, 0.0594, 0.5565], ["O", 0.4549, 0.8273, 0.7979], ["O", 0.0789, 0.6891, 0.5615], ["O", 0.0367, 0.884, 0.5157], ["Mg", 0.5389, 0.7637, 0.6823], ["O", 0.014, 0.532, 0.8099], ["O", 0.6973, 0.4032, 0.9389], ["O", 0.72, 0.5167, 0.571], ["Mg", 0.6186, 0.1145, 0.8327], ["O", 0.6231, 0.1609, 0.9746], ["O", 0.4731, 0.246, 0.9098], ["O", 0.7858, 0.1171, 0.8132], ["Hf", 0.4413, 0.4429, 0.7019], ["Mg", 0.1196, 0.1093, 0.9058], ["O", 0.8019, 0.8964, 0.7811], ["O", 0.2596, 0.9767, 0.6704], ["O", 0.1587, 0.5717, 0.4878], ["Hf", 0.4918, 0.6662, 0.7694], ["O", 0.0771, 0.1389, 0.4795], ["O", 0.5472, 0.5158, 0.8027], ["O", 0.6588, 0.7058, 0.7702], ["O", 0.7131, 0.7563, 0.6794], ["O", 0.1058, 0.1102, 0.9671], ["O", 0.4713, 0.3509, 0.76], ["Hf", 0.6634, 0.0036, 0.6609], ["O", 0.3635, 0.5278, 0.6563], ["Mg", 0.0181, 0.668, 0.701], ["Hf", 0.261, 0.1422, 0.6846], ["O", 0.0511, 0.371, 0.5096], ["O", 0.5545, 0.5893, 0.7137], ["Mg", 0.1401, 0.614, 0.9108], ["Hf", 0.157, 0.8442, 0.5552], ["O", 0.4134, 0.7676, 0.7258], ["O", 0.3091, 0.39, 0.8524], ["O", 0.8008, 0.8964, 0.8613], ["O", 0.4295, 0.3779, 0.5959], ["O", 0.1891, 0.2691, 0.9062], ["O", 0.2112, 0.4761, 0.937], ["Mg", 0.4868, 0.6227, 0.8715], ["Mg", 0.7276, 0.0444, 0.7611], ["O", 0.2515, 0.0015, 0.921], ["O", 0.6334, 0.2731, 0.5801], ["O", 0.8047, 0.748, 0.571], ["Mg", 0.8509, 0.2225, 0.8553], ["Hf", 0.0511, 0.3749, 0.9175], ["O", 0.0589, 0.5101, 0.7244], ["O", 0.5406, 0.9276, 0.6976], ["Mg", 0.4914, 0.8719, 0.8568], ["Hf", 0.4297, 0.9413, 0.7472], ["O", 0.6784, 0.1728, 0.6564], ["Mg", 0.9263, 0.5201, 0.7604], ["Mg", 0.7717, 0.2469, 0.9494], ["Mg", 0.6468, 0.6758, 0.5487], ["O", 0.6124, 0.7453, 0.8608], ["O", 0.117, 0.3615, 0.6543], ["O", 0.8348, 0.3376, 0.6217], ["Hf", 0.273, 0.7783, 0.8162], ["O", 0.2055, 0.3455, 0.5668], ["Hf", 0.2852, 0.8283, 0.918], ["Mg", 0.1802, 0.0859, 0.7796], ["Mg", 0.1278, 0.8673, 0.6653], ["O", 0.6793, 0.9418, 0.9344], ["O", 0.3196, 0.8952, 0.8583], ["O", 0.7479, 0.0795, 0.5463], ["O", 0.7514, 0.4869, 0.6707], ["Hf", 0.8504, 0.9666, 0.9169], ["O", 0.6679, 0.6041, 0.49], ["O", 0.5116, 0.0503, 0.6299], ["O", 0.9916, 0.4856, 0.5912], ["Mg", 0.3806, 0.6253, 0.6048], ["Mg", 0.368, 0.32, 0.5405], ["Hf", 0.1061, 0.2246, 0.5335], ["Mg", 0.5126, 0.1907, 0.7494], ["O", 0.7511, 0.3933, 0.8436], ["Mg", 0.0886, 0.8676, 0.7625], ["Mg", 0.605, 0.1602, 0.5334], ["O", 0.9546, 0.066, 0.8755], ["Hf", 0.7441, 0.9121, 0.5508], ["O", 0.8434, 0.0927, 0.9594], ["O", 0.4112, 0.9716, 0.5007], ["O", 0.9304, 0.5701, 0.5105], ["O", 0.2578, 0.9304, 0.7721], ["O", 0.5532, 0.3419, 0.671], ["O", 0.9197, 0.8503, 0.948], ["Mg", 0.8212, 0.7782, 0.63], ["Mg", 0.0614, 0.0488, 0.603], ["O", 0.6069, 0.6647, 0.966], ["Mg", 0.0234, 0.6941, 0.8293], ["O", 0.3839, 0.1071, 0.7265], ["Mg", 0.6177, 0.7804, 0.9236], ["Mg", 0.3126, 0.6784, 0.686], ["Mg", 0.9032, 0.4937, 0.8524], ["O", 0.3823, 0.3671, 0.9757], ["Mg", 0.7845, 0.4898, 0.514], ["Hf", 0.653, 0.3834, 0.79], ["O", 0.7768, 0.3222, 0.5111], ["Hf", 0.3479, 0.3639, 0.9121], ["O", 0.9203, 0.6458, 0.6433], ["O", 0.277, 0.2114, 0.5079], ["O", 0.5113, 0.0312, 0.8695], ["O", 0.9925, 0.3164, 0.8632], ["Mg", 0.9329, 0.7326, 0.5303], ["Hf", 0.3358, 0.0589, 0.5423], ["Hf", 0.2753, 0.3906, 0.6263], ["O", 0.5583, 0.0433, 0.7759], ["O", 0.3541, 0.5471, 0.7468], ["O", 0.4868, 0.412, 0.5125], ["O", 0.1585, 0.7017, 0.6675], ["Hf", 0.7442, 0.7688, 0.8225], ["O", 0.7504, 0.9293, 0.6164], ["O", 0.1566, 0.7398, 0.9479], ["Mg", 0.4347, 0.8102, 0.54], ["O", 0.0641, 0.1221, 0.6566], ["Mg", 0.5855, 0.096, 0.9189], ["Mg", 0.9924, 0.1217, 0.7152], ["O", 0.1498, 0.1872, 0.7296], ["O", 0.4139, 0.756, 0.6423], ["O", 0.4876, 0.4676, 0.8934]]}, "structure_after_r2scan": {"lattice_angstrom": [[11.81, 0.0, 0.0], [0.0, 11.81, 0.0], [0.0, 0.0, 32.58]], "sites_fractional": [["In", 0.9982, 0.981, 0.4654], ["In", 0.22, 0.2136, 0.4457], ["In", 0.0214, 0.5032, 0.459], ["In", 0.2452, 0.7168, 0.4616], ["In", 0.5169, 0.0284, 0.4512], ["In", 0.7557, 0.2374, 0.4549], ["In", 0.5429, 0.5064, 0.4633], ["In", 0.7533, 0.7465, 0.4544], ["P", 0.123, 0.3733, 0.4074], ["P", 0.3732, 0.1219, 0.4039], ["P", 0.1289, 0.8626, 0.415], ["P", 0.3914, 0.6156, 0.4161], ["P", 0.6374, 0.3762, 0.4095], ["P", 0.8818, 0.1095, 0.4128], ["P", 0.623, 0.874, 0.4114], ["P", 0.8836, 0.6219, 0.4102], ["In", 0.9952, 0.2452, 0.3637], ["In", 0.2437, 0.9894, 0.3634], ["In", 0.0025, 0.7513, 0.3641], ["In", 0.2561, 0.5009, 0.3649], ["In", 0.5036, 0.2571, 0.3634], ["In", 0.7498, 0.9985, 0.3642], ["In", 0.4978, 0.7479, 0.3649], ["In", 0.7542, 0.5032, 0.3631], ["P", 0.125, 0.125, 0.3172], ["P", 0.375, 0.375, 0.3172], ["P", 0.125, 0.625, 0.3172], ["P", 0.375, 0.875, 0.3172], ["P", 0.625, 0.125, 0.3172], ["P", 0.875, 0.375, 0.3172], ["P", 0.625, 0.625, 0.3172], ["P", 0.875, 0.875, 0.3172], ["In", 0.0, 0.0, 0.2719], ["In", 0.25, 0.25, 0.2719], ["In", 0.0, 0.5, 0.2719], ["In", 0.25, 0.75, 0.2719], ["In", 0.5, 0.0, 0.2719], ["In", 0.75, 0.25, 0.2719], ["In", 0.5, 0.5, 0.2719], ["In", 0.75, 0.75, 0.2719], ["P", 0.125, 0.375, 0.2266], ["P", 0.375, 0.125, 0.2266], ["P", 0.125, 0.875, 0.2266], ["P", 0.375, 0.625, 0.2266], ["P", 0.625, 0.375, 0.2266], ["P", 0.875, 0.125, 0.2266], ["P", 0.625, 0.875, 0.2266], ["P", 0.875, 0.625, 0.2266], ["In", 0.0, 0.25, 0.1812], ["In", 0.25, 0.0, 0.1812], ["In", 0.0, 0.75, 0.1812], ["In", 0.25, 0.5, 0.1812], ["In", 0.5, 0.25, 0.1812], ["In", 0.75, 0.0, 0.1812], ["In", 0.5, 0.75, 0.1812], ["In", 0.75, 0.5, 0.1812], ["P", 0.125, 0.125, 0.1359], ["P", 0.375, 0.375, 0.1359], ["P", 0.125, 0.625, 0.1359], ["P", 0.375, 0.875, 0.1359], ["P", 0.625, 0.125, 0.1359], ["P", 0.875, 0.375, 0.1359], ["P", 0.625, 0.625, 0.1359], ["P", 0.875, 0.875, 0.1359], ["In", 0.9996, 0.999, 0.0913], ["In", 0.246, 0.2522, 0.0889], ["In", 0.9945, 0.5027, 0.0849], ["In", 0.2436, 0.755, 0.0891], ["In", 0.4959, 0.0029, 0.0897], ["In", 0.7444, 0.2605, 0.0911], ["In", 0.4956, 0.5053, 0.0904], ["In", 0.7555, 0.7484, 0.0854], ["P", 0.1101, 0.3597, 0.0409], ["P", 0.3727, 0.1282, 0.0422], ["P", 0.1309, 0.8906, 0.0429], ["P", 0.3629, 0.6217, 0.0429], ["P", 0.6308, 0.3977, 0.0435], ["P", 0.8578, 0.117, 0.0512], ["P", 0.6173, 0.8772, 0.0433], ["P", 0.8785, 0.6317, 0.0305], ["In", 0.9899, 0.1947, 0.9983], ["In", 0.2501, 0.0148, 0.9902], ["In", 0.0225, 0.7767, 0.9898], ["In", 0.2568, 0.4717, 0.0012], ["In", 0.5022, 0.2652, 0.0046], ["In", 0.7166, 0.0255, 0.9983], ["In", 0.4787, 0.759, 0.0001], ["In", 0.7064, 0.5354, 0.9851], ["O", 0.7772, 0.483, 0.756], ["O", 0.3403, 0.9292, 0.576], ["O", 0.4444, 0.7685, 0.9053], ["O", 0.8389, 0.8618, 0.4937], ["O", 0.0201, 0.864, 0.7094], ["Mg", 0.0908, 0.6428, 0.6203], ["Hf", 0.6151, 0.3572, 0.8863], ["O", 0.7129, 0.206, 0.8925], ["O", 0.0932, 0.8993, 0.6088], ["Mg", 0.1642, 0.3749, 0.7207], ["Mg", 0.3988, 0.9342, 0.6344], ["Hf", 0.5206, 0.2351, 0.6184], ["O", 0.6811, 0.2678, 0.7414], ["O", 0.2268, 0.15, 0.8348], ["O", 0.3829, 0.6411, 0.8202], ["O", 0.7795, 0.0058, 0.7051], ["O", 0.1619, 0.7236, 0.7785], ["Hf", 0.9264, 0.997, 0.8209], ["Mg", 0.1584, 0.5567, 0.7734], ["O", 0.9059, 0.2552, 0.6938], ["Hf", 0.3815, 0.4527, 0.7994], ["Hf", 0.7406, 0.315, 0.6845], ["O", 0.4588, 0.1932, 0.5571], ["Hf", 0.7347, 0.621, 0.7165], ["O", 0.606, 0.8501, 0.5354], ["O", 0.5753, 0.2857, 0.8276], ["O", 0.2927, 0.779, 0.5181], ["O", 0.0309, 0.8669, 0.8195], ["Hf", 0.997, 0.2766, 0.6402], ["Mg", 0.1775, 0.3101, 0.8365], ["O", 0.9972, 0.2059, 0.5812], ["Mg", 0.7996, 0.2422, 0.5675], ["O", 0.8848, 0.684, 0.7346], ["Hf", 0.8482, 0.5171, 0.6175], ["O", 0.5139, 0.6248, 0.567], ["Mg", 0.3448, 0.0701, 0.8669], ["Mg", 0.5686, 0.4655, 0.5699], ["O", 0.2319, 0.5546, 0.5947], ["O", 0.3157, 0.3493, 0.692], ["O", 0.0067, 0.5364, 0.9019], ["O", 0.3636, 0.8735, 0.9728], ["Hf", 0.1131, 0.5179, 0.5465], ["O", 0.8627, 0.668, 0.8379], ["O", 0.331, 0.2193, 0.6308], ["Mg", 0.8562, 0.8593, 0.7241], ["O", 0.1977, 0.7256, 0.8666], ["O", 0.0244, 0.0515, 0.7717], ["O", 0.2245, 0.4004, 0.7807], ["O", 0.9397, 0.3153, 0.953], ["O", 0.6102, 0.1567, 0.4759], ["O", 0.1767, 0.0755, 0.5567], ["O", 0.4619, 0.8366, 0.7962], ["O", 0.0902, 0.6994, 0.5623], ["O", 0.0533, 0.8862, 0.516], ["Mg", 0.5434, 0.7672, 0.6798], ["O", 0.0265, 0.543, 0.8098], ["O", 0.7012, 0.4082, 0.9385], ["O", 0.736, 0.5333, 0.5728], ["Mg", 0.6229, 0.1242, 0.8317], ["O", 0.6251, 0.1666, 0.9743], ["O", 0.4806, 0.2566, 0.9086], ["O", 0.7935, 0.1254, 0.8127], ["Hf", 0.4497, 0.4513, 0.7022], ["Mg", 0.1264, 0.1144, 0.9062], ["O", 0.8125, 0.9056, 0.7812], ["O", 0.2722, 0.9844, 0.6716], ["O", 0.1669, 0.5751, 0.4883], ["Hf", 0.497, 0.6754, 0.7691], ["O", 0.0807, 0.142, 0.4799], ["O", 0.5549, 0.5243, 0.8027], ["O", 0.6662, 0.7143, 0.7692], ["O", 0.7156, 0.7543, 0.6767], ["O", 0.1089, 0.1054, 0.9678], ["O", 0.4788, 0.3613, 0.758], ["Hf", 0.6644, 0.0132, 0.6589], ["O", 0.3663, 0.54, 0.6579], ["Mg", 0.0271, 0.681, 0.7007], ["Hf", 0.269, 0.1513, 0.6835], ["O", 0.0514, 0.3804, 0.5098], ["O", 0.5592, 0.5965, 0.7122], ["Mg", 0.1432, 0.6244, 0.9112], ["Hf", 0.1709, 0.8524, 0.5562], ["O", 0.4172, 0.7751, 0.7252], ["O", 0.3109, 0.4052, 0.8529], ["O", 0.8095, 0.9073, 0.8607], ["O", 0.4318, 0.3923, 0.5965], ["O", 0.1956, 0.2773, 0.9068], ["O", 0.2126, 0.4851, 0.9368], ["Mg", 0.491, 0.6332, 0.8706], ["Mg", 0.7326, 0.0513, 0.7605], ["O", 0.2595, 0.0107, 0.92], ["O", 0.6386, 0.2996, 0.5805], ["O", 0.8139, 0.7639, 0.5678], ["Mg", 0.8497, 0.2406, 0.8544], ["Hf", 0.0562, 0.3822, 0.9171], ["O", 0.0697, 0.5219, 0.7244], ["O", 0.5406, 0.9342, 0.6938], ["Mg", 0.4963, 0.8808, 0.8544], ["Hf", 0.435, 0.9498, 0.7451], ["O", 0.6849, 0.1811, 0.6525], ["Mg", 0.9358, 0.5355, 0.7604], ["Mg", 0.7743, 0.2541, 0.9487], ["Mg", 0.6574, 0.6846, 0.5494], ["O", 0.6202, 0.7562, 0.8601], ["O", 0.124, 0.3703, 0.6554], ["O", 0.8423, 0.342, 0.6226], ["Hf", 0.2819, 0.7881, 0.8153], ["O", 0.2082, 0.3573, 0.5659], ["Hf", 0.288, 0.8387, 0.9161], ["Mg", 0.1921, 0.0981, 0.7798], ["Mg", 0.137, 0.8809, 0.6662], ["O", 0.681, 0.9503, 0.9346], ["O", 0.326, 0.9058, 0.8568], ["O", 0.7789, 0.0858, 0.547], ["O", 0.7634, 0.4914, 0.6732], ["Hf", 0.8535, 0.9745, 0.9168], ["O", 0.6787, 0.6102, 0.4903], ["O", 0.5152, 0.0622, 0.6271], ["O", 0.0013, 0.4919, 0.593], ["Mg", 0.3915, 0.6319, 0.6049], ["Mg", 0.3695, 0.3389, 0.5409], ["Hf", 0.1108, 0.2344, 0.5331], ["Mg", 0.5192, 0.2023, 0.7486], ["O", 0.7606, 0.4008, 0.8427], ["Mg", 0.0962, 0.8817, 0.7627], ["Mg", 0.5949, 0.2564, 0.5235], ["O", 0.9667, 0.0688, 0.8785], ["Hf", 0.7507, 0.9237, 0.5486], ["O", 0.8463, 0.1017, 0.9583], ["O", 0.4125, 0.9861, 0.4999], ["O", 0.9406, 0.5797, 0.5113], ["O", 0.265, 0.939, 0.7708], ["O", 0.5588, 0.3492, 0.6707], ["O", 0.9219, 0.8574, 0.948], ["Mg", 0.8183, 0.7838, 0.6283], ["Mg", 0.0724, 0.0589, 0.6025], ["O", 0.6115, 0.6766, 0.9649], ["Mg", 0.0344, 0.7044, 0.8286], ["O", 0.3903, 0.1159, 0.7262], ["Mg", 0.6202, 0.7935, 0.9217], ["Mg", 0.3185, 0.6907, 0.6844], ["Mg", 0.912, 0.5041, 0.8517], ["O", 0.3833, 0.3701, 0.9751], ["Mg", 0.7961, 0.4961, 0.5163], ["Hf", 0.6615, 0.3946, 0.7891], ["O", 0.7672, 0.3291, 0.5101], ["Hf", 0.352, 0.371, 0.9122], ["O", 0.9267, 0.658, 0.6431], ["O", 0.281, 0.2233, 0.507], ["O", 0.5171, 0.041, 0.8682], ["O", 0.9993, 0.3289, 0.8622], ["Mg", 0.9461, 0.7444, 0.5294], ["Hf", 0.3449, 0.0788, 0.543], ["Hf", 0.2804, 0.4025, 0.6273], ["O", 0.5654, 0.0538, 0.7742], ["O", 0.3644, 0.556, 0.7479], ["O", 0.507, 0.4041, 0.5133], ["O", 0.1641, 0.7148, 0.6676], ["Hf", 0.7548, 0.778, 0.8218], ["O", 0.744, 0.9312, 0.6145], ["O", 0.1612, 0.7522, 0.9482], ["Mg", 0.4402, 0.8425, 0.5346], ["O", 0.0753, 0.1279, 0.6572], ["Mg", 0.587, 0.1048, 0.9182], ["Mg", 0.0055, 0.1283, 0.7171], ["O", 0.1592, 0.1986, 0.7291], ["O", 0.4173, 0.7664, 0.6404], ["O", 0.4918, 0.4784, 0.8933]]}, "definitions": "The barrier for holes is the channel's valence edge less the insulator's, and that for electrons is the insulator's conduction edge less the channel's. By our own rule, the glass's valence edge passes over one filled level for every 20 anions, which in oxides usually puts it 0.2 to 0.7 eV under the highest, and with nitrogen can put it further. Its conduction edge passes over up to as many empty levels that are spread over fewer than ten atoms.", "run_times": ["r²SCAN and HSE06 on the channel's crystal in our DFT code (8 atoms): 28 s on 16 vCPUs (AMD EPYC).", "melt, quench and vibrations of the glass with PET-MAD, 6 runs (113 atoms): 3,678 to 3,972 s each on 4 vCPUs (AMD EPYC).", "r²SCAN relaxation of the glass in our DFT code, 6 runs (113 atoms): 161 to 482 s each on 16 vCPUs (AMD EPYC, Intel Xeon).", "levels of the glass in our DFT code, once with HSE06 and twice with dielectric-dependent PBE0, 6 runs (113 atoms): 420 to 601 s each on 16 vCPUs (AMD EPYC).", "melt and quench of the insulator on the channel with PET-MAD, 4 runs (256 atoms): 669 to 1,409 s each on 16 vCPUs (AMD EPYC, Intel Xeon).", "r²SCAN dynamics of the stack in our DFT code, 156 runs (256 atoms): 995 to 6,590 s each on 16 vCPUs (AMD EPYC, Intel Xeon).", "r²SCAN relaxation of the stack in our DFT code, 8 runs (256 atoms): 313 to 895 s each on 16 vCPUs (AMD EPYC, Intel Xeon)."]}